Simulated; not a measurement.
{"series": "Core levels after adsorption of light diatomic gases on bare Al(111)", "what_changes": "the molecule", "about": "These values are gathered from the members' own records, and the series may have further members that aren't given here. A pair of members is compared in the methods that have both. The methods disagree on it if two put it in opposite orders, each by more than any stated margin, and it's otherwise too close to tell if one is within that margin. Signs are counted likewise. A percentage is null where the mean size is within the margin. Agreement between methods doesn't show that they're right.", "quantities": [{"quantity": "O 1s binding energy from the Fermi level, in eV", "methods_and_checks": ["Plane-wave PAW DFT in VASP 6.6.1, as the difference of total energies with and without a core hole, corrected on a surface for the hole's periodic images. Each functional takes the same structure, which r²SCAN+rVV10 in our DFT code relaxed, mostly from a learned potential's proposal. Each element's binding energies are tied to one measured line, so the functionals' agreement on their size shows little, and it's their changes between members that test them. The runs have a frozen core, and on our test molecules r²SCAN's 2p shifts of Al, Si, P and S were on average 6 to 7% larger than all-electron PySCF's, by up to 0.6 eV, and some metals' were off by as large a share or more. A small shift whose initial- and final-state parts nearly cancel can be off by a larger one. A member with unlike atoms of an element gives the sort that its note names. Unless the quantity names an element, that atom can be of another element from one member to the next, as the one that binds comes first. Outside metals each face has its own zero, its vacuum level, so a change of binding energy between faces includes that of their potentials, and spectra wouldn't show it as it stands. Members can differ in their site and coverage, and their own records have the known errors."], "members": [{"member": "CO", "note": "1s of O in CO, bonded to C; its sort is unchecked against measurements", "r²SCAN": 532.71, "RPBE": 532.6, "PBEsol": 532.67}, {"member": "NO", "note": "1s of O in NO, bonded to N, and to Al of the surface; its sort is unchecked against measurements", "r²SCAN": 530.33, "RPBE": 530.37, "PBEsol": 530.56}], "agreement": {"margin": 0.1, "all methods": {"on_each_member's_sign": {"agree": 2, "disagree": 0}, "on_each_pair's_order": {"agree": 1, "disagree": 0}}, "RPBE against r²SCAN": {"on_each_member's_sign": {"agree": 2, "disagree": 0}, "on_each_pair's_order": {"agree": 1, "disagree": 0}, "mean_difference": -0.035, "mean_absolute_difference_as_percent_of_the_mean_size": 0.0, "mean_absolute_difference_in_changes_between_members_as_percent_of_their_mean_size": 6.3}, "PBEsol against r²SCAN": {"on_each_member's_sign": {"agree": 2, "disagree": 0}, "on_each_pair's_order": {"agree": 1, "disagree": 0}, "mean_difference": 0.095, "mean_absolute_difference_as_percent_of_the_mean_size": 0.0, "mean_absolute_difference_in_changes_between_members_as_percent_of_their_mean_size": 11.3}}}, {"quantity": "shift from the substrate's own line, of a surface atom that the species has changed, in eV", "methods_and_checks": ["Plane-wave PAW DFT in VASP 6.6.1, as the difference of total energies with and without a core hole, corrected on a surface for the hole's periodic images. Each functional takes the same structure, which r²SCAN+rVV10 in our DFT code relaxed, mostly from a learned potential's proposal. Each element's binding energies are tied to one measured line, so the functionals' agreement on their size shows little, and it's their changes between members that test them. The runs have a frozen core, and on our test molecules r²SCAN's 2p shifts of Al, Si, P and S were on average 6 to 7% larger than all-electron PySCF's, by up to 0.6 eV, and some metals' were off by as large a share or more. A small shift whose initial- and final-state parts nearly cancel can be off by a larger one. A member with unlike atoms of an element gives the sort that its note names. Unless the quantity names an element, that atom can be of another element from one member to the next, as the one that binds comes first. Outside metals each face has its own zero, its vacuum level, so a change of binding energy between faces includes that of their potentials, and spectra wouldn't show it as it stands. Members can differ in their site and coverage, and their own records have the known errors."], "members": [{"member": "CO", "note": "2p3/2 of surface Al bonded to 9 Al, and to C of the species; its sort is unchecked against measurements", "r²SCAN": 0.26, "RPBE": 0.26, "PBEsol": 0.24}, {"member": "NO", "note": "2p3/2 of surface Al bonded to 9 Al, and to O and N of the species; its sort is unchecked against measurements", "r²SCAN": 0.26, "RPBE": 0.28, "PBEsol": 0.26}], "agreement": {"margin": 0.1, "all methods": {"on_each_member's_sign": {"agree": 2, "disagree": 0}, "on_each_pair's_order": {"agree": 0, "disagree": 0, "too_close_to_tell": 1}}, "RPBE against r²SCAN": {"on_each_member's_sign": {"agree": 2, "disagree": 0}, "on_each_pair's_order": {"agree": 0, "disagree": 0, "too_close_to_tell": 1}, "mean_difference": 0.01, "mean_absolute_difference_as_percent_of_the_mean_size": 3.8, "mean_absolute_difference_in_changes_between_members_as_percent_of_their_mean_size": null}, "PBEsol against r²SCAN": {"on_each_member's_sign": {"agree": 2, "disagree": 0}, "on_each_pair's_order": {"agree": 0, "disagree": 0, "too_close_to_tell": 1}, "mean_difference": -0.01, "mean_absolute_difference_as_percent_of_the_mean_size": 3.8, "mean_absolute_difference_in_changes_between_members_as_percent_of_their_mean_size": null}}}]}